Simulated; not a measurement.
{"formula": "V4GeAsN2", "space_group": "P-6m2", "property": "plasma frequency and Fermi velocity", "method": {"name": "r²SCAN", "program": "The DFT code and BoltzTraP2 26.3.1", "known_error": "In our tests on 28 metals, its plasma frequencies missed the measured ones by 13% in the median and were mostly too high, most of all in the magnets Fe and FeSn, at 1.7 and 2.6 times the measured."}, "notes": ["BoltzTraP2 interpolated the bands from 1014 irreducible k-points. The sums over the Fermi surface are at 300 K, without spin–orbit coupling. The plasma frequency is Drude's, unscreened. All electrons are taken to have one mean free path λ, which isn't calculated. Correlations that make electrons heavier are left out.", "These are the figures of the magnetic order that is given, and can change much with that order.", "The remaining notes are on the crystal's structure and ground state.", "r²SCAN can give a metal moments that are too large, or that the real one lacks, and can choose the wrong order."], "structure": {"cell": {"a": 3.052, "c": 11.802}, "sites": [["V", "2g", 0, 0, 0.3425], ["V", "2h", "1/3", "2/3", 0.1695], ["Ge", "1a", 0, 0, 0], ["As", "1d", "1/3", "2/3", 0.5], ["N", "2i", "2/3", "1/3", 0.255]], "relaxed_in": "r²SCAN", "starting_structure": "a calculated one from the Open Quantum Materials Database"}, "values": {"plasma_frequency_eV": 3.3, "rms_fermi_velocity_1e5_m_per_s": 2.97, "resistivity_times_mean_free_path_1e-16_ohm_m2": 15.1, "lowest_plasma_frequency_eV": 2.92, "highest_plasma_frequency_eV": 3.48, "resistivity_times_mean_free_path_along_best_axis_1e-16_ohm_m2": 12.6, "resistivity_times_mean_free_path_along_worst_axis_1e-16_ohm_m2": 24.9, "spin_polarisation_of_current_percent": -31}, "ground_state": {"method": "r²SCAN", "program": "dft", "energy_above_hull_meV_per_atom": 103, "magnetic_order": "ferrimagnetic"}, "notes_on_the_results": {"notes": ["The plasma frequency is 3.48 eV in the ab plane and 2.92 along c, with a root mean square of 3.30.", "The resistivity times λ is 12.6 × 10⁻¹⁶ Ω m² in the ab plane and 24.9 along c, with a harmonic mean of 15.1.", "The mean plasma frequency is 1.95 eV for the majority spin and 2.67 eV for the minority spin, which add in squares. In these sums the two spins have 0.21 and 0.36 states per eV and atom, with root-mean-square velocities of 2.89 and 3.01 × 10⁵ m/s. With one relaxation time, the current's spin polarisation is 31%, in favour of the minority spin."]}, "run_times": {"this_property": ["r²SCAN single point with band energies, 7 runs (8 atoms, 1,280 k-points, spin-polarised): from 16 s (bands at 81 k-points) to 35 s (bands at 1,014 k-points) on 16 vCPUs (AMD EPYC), summing to 2.9 min.", "BoltzTraP2, band interpolation and Boltzmann transport, 4 runs (8 atoms, 12 bands): from 7 s (81 irreducible k-points) to 19 s (1,014 irreducible k-points) on 4 vCPUs (AMD EPYC), summing to 44 s.", "Together these used 49 vCPU-minutes."]}}